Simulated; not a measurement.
{"formula": "BiP3O9", "space_group": "P2_1/c", "property": "refractive index and optical absorption", "method": {"name": "r²SCAN with spin–orbit coupling, by independent particles, with the shift that would give HSE06's gap without the coupling, and without excitons, local fields or phonons", "program": "dft", "known_error": "In our tests it missed 15 measured gaps of compounds of Tl, Pb or Bi by 0.4 eV on average, mostly too low, and eight refractive indices were 4% too high."}, "notes": ["Each transition is smeared by 0.1 eV, which limits how well an onset is placed.", "The remaining notes are on the crystal's structure and ground state.", "With spin–orbit coupling a gap in r²SCAN is usually too narrow, so it needn't be nearer the real one than the gap without."], "caution": "The crystal's structure or ground state is in some doubt; see the notes after the results.", "structure": {"cell": {"a": 7.19, "b": 6.946, "c": 13.769, "beta": 93.43}, "sites": [["Bi", "4e", 0.242, 0.1366, 0.0677], ["P", "4e", 0.234, 0.6859, 0.3637], ["P", "4e", 0.2939, 0.1023, 0.3235], ["P", "4e", 0.2943, 0.6079, 0.1588], ["O", "4e", 0.0869, 0.6113, 0.4273], ["O", "4e", 0.189, 0.5946, 0.8428], ["O", "4e", 0.1978, 0.5866, 0.2602], ["O", "4e", 0.207, 0.0343, 0.5886], ["O", "4e", 0.2162, 0.1786, 0.228], ["O", "4e", 0.2838, 0.2312, 0.4083], ["O", "4e", 0.2981, 0.6863, 0.6307], ["O", "4e", 0.4299, 0.6596, 0.4032], ["O", "4e", 0.4991, 0.5302, 0.1898]], "relaxed_in": "r²SCAN", "starting_structure": "a measured one from the Crystallography Open Database"}, "values": {"refractive_index_at_long_wavelengths": 1.74, "electronic_permittivity": 3.03, "refractive_index_at_589_nm": 1.77, "refractive_index_at_589_nm_by_polarisation": {"at 9° from a": 1.76, "along b": 1.77, "nearly perpendicular to the ab plane": 1.78}, "birefringence_at_long_wavelengths": 0.018, "birefringence_at_589_nm": 0.019, "abbe_number": 40, "onset_of_direct_absorption_at_1_per_μm_eV": 5.16, "onset_above_band_gap_eV": 0.03, "onset_of_direct_absorption_at_10_per_μm_eV": 5.32, "direct_absorption_at_589_nm_per_μm": 0, "efficiency_of_an_ideal_solar_cell_0.5_μm_thick_by_direct_absorption_percent": 0.0}, "ground_state": {"method": "r²SCAN", "program": "dft", "energy_above_hull_meV_per_atom": 0, "magnetic_order": "none"}, "notes_on_the_results": {"notes": ["Every transition is moved up by 0.88 eV, which without the coupling would make the least direct gap 6.24 eV, as in HSE06. The coupling narrows r²SCAN's least direct gap by 1.08 eV, to 4.28 eV, which the shift makes 5.16 eV. It narrows r²SCAN's band gap by 1.08 eV, and the same change turns the 6.21 eV in HSE06 into 5.13 eV.", "All polarisations reach 1 per μm together, at 5.16 eV.", "Up to 12 eV, the mean ε₂, smoothed, has peaks of 1.8 at 6.1 eV, 2.4 at 8.1 eV and 3.2 at 11.2 eV.", "Without the coupling, by the same functional and shift, absorption would reach 1 per μm at 6.24 eV, which is 0.03 eV above its band gap of 6.21 eV; the spread between polarisations would be 0.12 eV; the index at 589 nm would be 1.74; the Abbe number would be 50.0; a film's efficiency would be 0.0%.", "The remaining notes are on the crystal's structure and ground state.", "The ground state's band edges weren't searched for again with spin–orbit coupling, so its gap with that may be too wide.", "Without spin–orbit coupling, a wide gap in r²SCAN of an oxide of Bi is typically within about 10% of the measured edge of absorption."]}, "run_times": {"this_property": ["r²SCAN single point (52 atoms, 18 k-points): 11 s on 16 vCPUs (AMD EPYC).", "HSE06 single point with band energies (52 atoms, 8 k-points, bands at 6 k-points): 66 s on 16 vCPUs (AMD EPYC).", "r²SCAN+SOC single point with band energies (52 atoms, 18 k-points, with a search for the band edges over many further k-points): 48 s on 16 vCPUs (AMD EPYC).", "r²SCAN+SOC single point with independent-particle optics (52 atoms, 24 k-points, 192-point k-mesh for the optics, 298 empty bands): 83 min on 32 vCPUs (AMD EPYC).", "r²SCAN single point with independent-particle optics, 2 runs (52 atoms, 24 k-points, 149 empty bands): 5.9 min (192-point k-mesh for the optics) and 16 min on 16 vCPUs (AMD EPYC).", "Together these used 51 vCPU-hours."]}}